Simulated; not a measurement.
{"formula": "Sr2HfTaO6", "space_group": "Fm-3m", "property": "relaxed structure and formation energy", "method": {"name": "r²SCAN", "program": "dft", "known_error": "On oxides and halides in our tests, it missed measured formation enthalpies by 0.07 eV per atom and volumes by 1% on average. Its competing phases and elements may have used any of our builds. Put on one zero, their energies agreed within 0.13 meV per atom in nine of ten, but about one magnetic run in fifty ended in another state."}, "notes": ["A learned potential took the relaxation's first steps, and DFT finished it. No distortion of lower symmetry was looked for, except any that an order of spins or orbitals brings, so the crystal may be unstable against one.", "The values with spin–orbit coupling rest on a further run, with no atom moved. All the others leave it out.", "The hull is built from a list of measured and predicted phases of these elements, in the same method. Most of those were relaxed by a learned potential and then loosely by DFT, which in a few left the potential's cell as it was.", "In our tests the cohesive energies of 22 transition metals missed by 0.4 eV per atom on average, and a compound carries its elements' errors in proportion.", "The states at the Fermi level are averaged over about 0.1 eV.", "The formation energy is relative to fcc Sr (ferromagnetic in r²SCAN, unlike the real metal; the moments lower that metal by about 8 meV per Sr atom), hcp Hf, bcc Ta and O₂ molecules.", "Our list of phases has no other structure of this formula, so none was compared."], "values": {"formation_energy_eV_per_atom": -3.349, "energy_above_hull_meV_per_atom": 75, "cohesive_energy_eV_per_atom": 6.84, "band_gap_eV": 0.0, "states_at_fermi_level_per_eV_per_atom": 0.2, "unenhanced_sommerfeld_coefficient_mJ_per_K2_per_mol_of_atoms": 0.48, "density_g_per_cm3": 7.75, "volume_Å3_per_atom": 13.52, "magnetic_order": "none", "formation_energy_with_spin_orbit_eV_per_atom": -3.347, "band_gap_with_spin_orbit_eV": 0.0, "states_at_fermi_level_with_spin_orbit_per_eV_per_atom": 0.2, "dimensions_of_bonding": 3, "is_polar": false, "nearest_neighbours_Å": {"Ta–O": 2.01, "Hf–O": 2.07, "Sr–O": 2.88}, "neighbours": {"Sr": "12 O at 2.88 Å [SrO₁₂ cuboctahedron]", "Hf": "6 O at 2.07 Å [HfO₆ octahedron]", "Ta": "6 O at 2.01 Å [TaO₆ octahedron]", "O": "1 Ta at 2.01 Å, 1 Hf at 2.07 Å (Ta–O–Hf 180°) and 4 Sr at 2.88 Å"}, "shortest_distances_of_other_pairs_Å": {"Sr–Hf": 3.53, "Sr–Ta": 3.53}, "lowest_mixture_of_other_formulas": [{"formula": "SrHfO3", "space_group": "Pnma", "share_of_atoms": 0.5, "formation_energy_eV_per_atom": -3.652, "structure_is_from": "the Materials Project"}, {"formula": "Sr5Ta4O15", "space_group": "P-3c1", "share_of_atoms": 0.48, "formation_energy_eV_per_atom": -3.329, "structure_is_from": "the Materials Project"}, {"formula": "Ta", "space_group": "P-42_1m", "share_of_atoms": 0.02, "formation_energy_eV_per_atom": -0.01, "lies_below_the_elements_reference": true, "structure_is_from": "the Materials Project"}], "energy_above_that_mixture_meV_per_atom": 75}, "structure": {"cell": {"a": 8.147}, "sites": [["Sr", "8c", 0.25, 0.25, 0.25], ["Hf", "4a", 0, 0, 0], ["Ta", "4b", 0.5, 0.5, 0.5], ["O", "24e", 0.2539, 0, 0]], "relaxed_in": "r²SCAN", "before_relaxation": {"source": "a calculated one from the Alexandria database", "space_group": "Fm-3m", "cell": {"a": 8.204}, "sites": [["Sr", "8c", 0.25, 0.25, 0.25], ["Hf", "4a", 0, 0, 0], ["Ta", "4b", 0.5, 0.5, 0.5], ["O", "24e", 0.2533, 0, 0]]}}, "notes_on_the_results": {"notes": ["Through its 12 O, Sr shares faces with 6 Sr, 4 Hf and 4 Ta, and corners with 12 Sr. Through its 6 O, Hf shares faces with 8 Sr, and corners with 6 Ta. Through its 6 O, Ta shares faces with 8 Sr, and corners with 6 Hf.", "No lower state came from starting with parallel or opposed spins. The first, coarse run had moments, which died in the relaxation."]}, "run_times": {"relaxation_and_ground_state": ["The learned potential PET-MAD, first guess at the structure, which DFT may not use (10 atoms): 10 s on 4 vCPUs (AMD EPYC).", "r²SCAN single point, 12 runs: from 5 s (10 atoms, 5×5×5 k-mesh, light settings) to 29 s (20 atoms, 64 k-points, spin-polarised, light settings) on 4 vCPUs (AMD EPYC), summing to 2.2 min.", "r²SCAN relaxation, 2 runs (10 atoms, 7×7×7 k-mesh, spin-polarised, 4 steps): 8 to 9 s each on 16 vCPUs (AMD EPYC).", "r²SCAN single point with band energies (10 atoms, 7×7×7 k-mesh, bands at 72 k-points): 13 s on 4 vCPUs (AMD EPYC).", "r²SCAN single point with density of states (10 atoms, 5×5×5 k-mesh, 10×10×10 k-mesh for the density of states): 10 s on 4 vCPUs (AMD EPYC).", "r²SCAN+SOC single point with density of states (10 atoms, 5×5×5 k-mesh, 10×10×10 k-mesh for the density of states): 9 s on 16 vCPUs (AMD EPYC).", "Together these used 18 vCPU-minutes."]}}